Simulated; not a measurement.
{"formula": "VNiPd2", "space_group": "I4/mmm", "property": "magnetic ordering temperature, exchange couplings and magnons", "method": {"name": "r²SCAN linear response, with a classical Monte Carlo", "program": "The DFT code and UppASD 6.0.2"}, "notes": ["These values belong to the calculated collinear order, which may well not be the real one, and another order would have others.", "The spins are turned slightly, with all the electrons free to relax, and the energy is mapped on E = −Σ J e·e over pairs of unit vectors, so a positive J favours parallel spins.", "The Curie–Weiss temperature is much rougher than an ordering temperature, and can have the wrong sign where couplings compete.", "A coupling's neighbours are the number of such pairs that an atom of its first site has, on average.", "The remaining notes are on the crystal's structure and ground state.", "r²SCAN can give a metal moments that are too large, or that the real one lacks, and can choose the wrong order."], "caution": "Some of these results are doubtful; see the notes after them.", "structure": {"cell": {"a": 3.771, "c": 7.507}, "sites": [["V", "2a", 0, 0, 0], ["Ni", "2b", 0, 0, 0.5], ["Pd", "4d", 0, 0.5, 0.25]], "relaxed_in": "r²SCAN", "starting_structure": "a calculated one from the Alexandria database"}, "values": {"neel_temperature_K": 293, "mean_field_temperature_K": 389, "curie_weiss_temperature_K": -14, "model_keeps_the_order": true, "magnon_bandwidth_meV": 397, "fastest_magnon_speed_km_per_s": 95, "slowest_magnon_speed_km_per_s": 66, "mean_spins_with_what_they_induce_μB": {"V": 0.83}, "chief_couplings": [{"pair": "V–V", "distance_Å": 3.77, "neighbours": 4, "spins": "opposed", "J_meV": -7.3}, {"pair": "V–V", "distance_Å": 4.6, "neighbours": 8, "spins": "half opposed", "J_meV": -6.2}, {"pair": "V–V", "distance_Å": 5.32, "neighbours": 2, "spins": "parallel", "J_meV": 15.1}, {"pair": "V–V", "distance_Å": 5.34, "neighbours": 2, "spins": "parallel", "J_meV": 14.9}, {"pair": "V–V", "distance_Å": 7.05, "neighbours": 16, "spins": "half opposed", "J_meV": 0.9}, {"pair": "V–V", "distance_Å": 7.51, "neighbours": 2, "spins": "parallel", "J_meV": 1.7}, {"pair": "V–V", "distance_Å": 7.54, "neighbours": 4, "spins": "parallel", "J_meV": -0.9}]}, "ground_state": {"method": "r²SCAN", "program": "dft", "energy_above_hull_meV_per_atom": 54, "magnetic_order": "antiferromagnetic"}, "notes_on_the_results": {"notes": ["In this calculation it is a metal. The moment on Ni (0.28 μB) counts as induced, and not as a spin. Induced moments are by Hirshfeld's partitioning.", "All of one atom's couplings add up to: V +101 meV. In such a sum each counts as positive where it favours this order. The model fades them out between 12 and 24 Å, and each sum is of the faded ones, though the chief couplings are given whole. In the model, parallel spins lie 52 meV per spin above this order, with the structure held.", "In the model this order is stable against every small turn, so no spiral, canting or other order lies lower.", "Moments this small change their size as they turn, which the model leaves out, so the temperatures may be wrong by a factor of two or more. Couplings that oppose this order cancel 30% of those that favour it. The Monte Carlo's figure is sensitive to errors in that share.", "The magnons are from linear spin-wave theory without anisotropy. The higher magnons would be broadened by the electrons' spin flips. The model holds these small moments at a fixed size, so its magnons may be far off.", "The response is on a k-mesh of 500 points, with a smearing of 0.1 eV.", "A metal's distant couplings converge slowly. In our test on 142 metals of up to 16 atoms, by the force theorem, a k-mesh 1.5 times as fine, with the couplings faded out by 36 Å, changed the mean-field temperature by a median 1%. It changed those stiffnesses and magnon speeds that we would give as values by a median 3%, and one in ten by over 14%, and it reversed the order's stability against small turns in 9 of the metals.", "The remaining notes are on the crystal's structure and ground state.", "The crystal's relaxation began in space group Cmcm with 8 atoms in the primitive cell, and ended within 0.03 Å of the higher symmetry of space group I4/mmm."]}, "run_times": {"this_property": ["r²SCAN single point (16 atoms, 72 k-points, spin-polarised, light settings): 18 s on 4 vCPUs (Intel Xeon).", "r²SCAN single point with exchange couplings (16 atoms, 500 k-points, spin-polarised): 9.4 min on 16 vCPUs (Intel Xeon).", "UppASD, classical Heisenberg Monte Carlo temperature scan with the model's ground state and spin waves (4 spins and 2,108 couplings per cell, supercells of some thousands of spins): 8.7 min on 2 vCPUs (AMD EPYC).", "Together these used 2.8 vCPU-hours."]}}